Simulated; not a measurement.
{"formula": "SrPt5", "space_group": "P6/mmm", "property": "shifts of the vibrations at Γ with pressure", "method": {"name": "harmonic modes at Γ, from force constants by perturbation theory in r²SCAN, in cells with 2% less and more volume, with the shape and atoms relaxed", "program": "The DFT code, with our own scripts for the modes and their slopes", "known_error": "In our only test on a metal, Sb, the slope was nearly twice the measured one, while in 14 insulators without moments, half of 62 measured slopes, all under 10 cm⁻¹ per GPa, were met within 0.4."}, "notes": ["A Grüneisen parameter is −d ln ν/d ln V, and a slope is that times the frequency over the bulk modulus, both at zero pressure and 0 K.", "In our tests, two codes' Grüneisen parameters differed by up to 0.15 for lines above 170 cm⁻¹, and mostly by up to 0.4 for those from 90 to 150, and none under 90 was compared. For a line near 90 cm⁻¹ that pressure softens fast, they were −5.9 and −4.4.", "In our tests on 20 non-magnetic metals in r²SCAN, 1.5 times the k-points along each axis changed the highest line's Grüneisen parameter by 3% or less in 18, and by 10 and 14% in the other two.", "The k-points can move a metal's low modes far: in our tests a denser mesh raised one by half in one metal, and made a large imaginary one real in another.", "The values leave out spin–orbit coupling."], "caution": "Some of these results are doubtful; see the notes after them.", "structure": {"cell": {"a": 5.447, "c": 4.362}, "sites": [["Sr", "1a", 0, 0, 0], ["Pt", "2c", "1/3", "2/3", 0], ["Pt", "3g", 0.5, 0, 0.5]], "relaxed_in": "r²SCAN", "starting_structure": "a measured one from the Crystallography Open Database"}, "values": {"highest_mode_slope_cm-1_per_GPa": 3.5, "highest_mode_gruneisen_parameter": 2.87, "least_gruneisen_parameter_of_modes_from_50_cm-1": -0.9, "modes": [{"frequency_cm-1": 64, "symmetry": "A2u", "allowed_in": "infrared", "gruneisen_parameter": 2.1, "slope_cm-1_per_GPa": 0.8, "kinetic_energy_and_motion": "Sr 91%"}, {"frequency_cm-1": 75, "symmetry": "B1u", "allowed_in": "neither Raman nor infrared", "gruneisen_parameter": -0.9, "slope_cm-1_per_GPa": -0.4, "kinetic_energy_and_motion": "Pt 100%"}, {"frequency_cm-1": 83, "symmetry": "E1u", "allowed_in": "infrared", "gruneisen_parameter": 1.9, "slope_cm-1_per_GPa": 0.9, "kinetic_energy_and_motion": "Pt 94%"}, {"frequency_cm-1": 100, "symmetry": "E2g", "allowed_in": "Raman", "gruneisen_parameter": 2.5, "slope_cm-1_per_GPa": 1.4, "kinetic_energy_and_motion": "Pt 100%"}, {"frequency_cm-1": 129, "symmetry": "E2u", "allowed_in": "neither Raman nor infrared", "gruneisen_parameter": 1.9, "slope_cm-1_per_GPa": 1.4, "kinetic_energy_and_motion": "Pt 100%"}, {"frequency_cm-1": 140, "symmetry": "E1u", "allowed_in": "infrared", "gruneisen_parameter": 2.5, "slope_cm-1_per_GPa": 2.0, "kinetic_energy_and_motion": "Sr 69%, Pt 31%"}, {"frequency_cm-1": 149, "symmetry": "B1g", "allowed_in": "neither Raman nor infrared", "gruneisen_parameter": 2.4, "slope_cm-1_per_GPa": 2.0, "kinetic_energy_and_motion": "Pt 100%"}, {"frequency_cm-1": 165, "symmetry": "E1u", "allowed_in": "infrared", "gruneisen_parameter": 2.6, "slope_cm-1_per_GPa": 2.5, "kinetic_energy_and_motion": "Pt 82%, Sr 18%"}, {"frequency_cm-1": 203, "symmetry": "A2u", "allowed_in": "infrared", "gruneisen_parameter": 2.13, "slope_cm-1_per_GPa": 2.5, "kinetic_energy_and_motion": "Pt 100%"}, {"frequency_cm-1": 208, "symmetry": "B2u", "allowed_in": "neither Raman nor infrared", "gruneisen_parameter": 2.87, "slope_cm-1_per_GPa": 3.5, "kinetic_energy_and_motion": "Pt 100%"}], "bulk_modulus_GPa": 172, "percent_change_of_axes_for_1_percent_of_volume": {"a": 0.41, "c": 0.18}}, "ground_state": {"method": "r²SCAN", "program": "dft", "energy_above_hull_meV_per_atom": 0, "magnetic_order": "none"}, "notes_on_the_results": {"notes": ["If it's really a metal, free electrons largely hide the infrared lines.", "A separate calculation of its harmonic spectrum, by frozen waves, found no imaginary mode at its own wavevectors."]}, "run_times": {"this_property": ["r²SCAN relaxation in a fixed cell, 5 runs (6 atoms, 972 k-points, 1 step): 5 to 7 s each on 16 vCPUs, summing to 29 s.", "r²SCAN DFPT Γ-point phonons with their ground state, 3 runs (6 atoms, 972 k-points): 4.6 to 6.0 min each on 16 vCPUs (AMD EPYC), summing to 16 min.", "Together these used 4.3 vCPU-hours."]}}